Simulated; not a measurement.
{"formula": "Mg3ZnIn3", "space_group": "Cmmm", "property": "Bader charges", "method": {"name": "r²SCAN, with Bader's analysis of the density", "program": "our DFT code", "known_error": "In our tests on over 100 crystals, our DFT code's and VASP's mean charges of an element differed by 0.01 e in the median, and by about 0.3 e at most, in perchlorates, where our DFT code's match a calculation with all the electrons."}, "notes": ["Sites are numbered by element in the order of the structure's list, and are given only where an element's atoms differ by 0.05 e or more.", "A Bader charge is not an oxidation state: in a salt it's usually smaller, and in an alloy it also counts how the atoms share the space.", "Our own script averages the atoms' charges, and gives any maximum of the density on a bond between two like atoms of a non-metal or metalloid to those atoms.", "Electrons between the atoms, as in an electride, count as an atom's unless the density has a maximum there."], "values": {"mean_charges_e": {"Mg": 1.48, "Zn": -1.41, "In": -1.01}, "charges_of_unlike_sites_e": {"Mg1": 1.42, "Mg2": 1.5, "In1": -0.79, "In2": -1.03, "In3": -1.2}, "mean_basin_volumes_Å3": {"Mg": 7.6, "Zn": 30.1, "In": 34.2}}, "structure": {"cell": {"a": 9.607, "b": 9.804, "c": 6.602}, "sites": [["Mg", "4k", 0, 0, 0.2339], ["Mg", "8m", 0.25, 0.25, 0.2331], ["Zn", "4i", 0, 0.2529, 0], ["In", "4g", 0.3344, 0, 0], ["In", "4h", 0.2825, 0, 0.5], ["In", "4j", 0, 0.2629, 0.5]], "relaxed_in": "r²SCAN", "starting_structure": "a calculated one from the Alexandria database"}, "ground_state": {"method": "r²SCAN", "program": "our DFT code", "energy_above_hull_meV_per_atom": 59, "magnetic_order": "none"}, "run_times": {"this_property": ["Our DFT code, r²SCAN single point with Bader charges (14 atoms, 288 k-points): 16 s on 16 vCPUs (AMD EPYC)."]}}